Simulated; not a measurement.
{"formula": "CdC4N2H4Cl2", "space_group": "C2/m", "property": "spin–orbit splittings at the band edges", "method": {"name": "r²SCAN with spin–orbit coupling", "program": "dft", "known_error": "In our tests on 11 semiconductors with no atom heavier than tellurium, r²SCAN's split-off energies were typically 5% under the measured ones (in Carrier and Wei, arXiv:cond-mat/0403409), while its gaps are usually too narrow, and its spin splittings have had only one test against measurement (Sakano et al., arXiv:1205.3005)."}, "notes": ["The bands, and so the gap, were made self-consistent with spin–orbit coupling, with no atom moved.", "The crystal has an inversion, which with time reversal keeps every level twofold, so no band's spins are split.", "Coordinates of k are in the reciprocal axes of the conventional cell.", "The remaining notes are on the crystal's structure and ground state.", "The gap in r²SCAN+rVV10 is typically 20 to 30% too narrow, by our tests."], "values": {"r²SCAN_gap_without_the_coupling_eV": 2.83, "r²SCAN_gap_with_the_coupling_eV": 2.83, "valence_top_at": "Γ", "conduction_bottom_at": "zone-boundary point k = (1, 0, −0.5)", "valence_spin_splitting_meV": 0, "valence_spin_splitting_coefficient_α_eV_Å": 0, "conduction_spin_splitting_meV": 0, "conduction_spin_splitting_coefficient_α_eV_Å": 0}, "structure": {"cell": {"a": 11.722, "b": 7.524, "c": 3.725, "beta": 94.37}, "sites": [["Cd", "2a", 0, 0, 0], ["C", "8j", 0.0912, 0.4078, 0.9104], ["N", "4g", 0, 0.3164, 0], ["H", "8j", 0.1647, 0.3332, 0.8348], ["Cl", "4i", 0.1578, 0, 0.537]], "relaxed_in": "r²SCAN+rVV10", "starting_structure": "a measured one from the Crystallography Open Database"}, "ground_state": {"method": "r²SCAN+rVV10", "program": "dft", "energy_above_hull_meV_per_atom": 196, "magnetic_order": "none"}, "notes_on_the_results": {"notes": ["Without the coupling, neither edge is a threefold level that lies clear of the other bands, so no split-off energy is given."]}, "run_times": {"this_property": ["r²SCAN single point, 2 runs (13 atoms): 7 s (54 k-points) and 14 s (240 k-points) on 4 vCPUs (AMD EPYC).", "r²SCAN single point with band energies (13 atoms, 54 k-points, bands at 118 k-points): 6 s on 16 vCPUs (AMD EPYC).", "r²SCAN single point with band energies, 2 runs (13 atoms, 54 k-points): 6 s (bands at 35 k-points) and 6 s (bands at 15 k-points) on 4 vCPUs (AMD EPYC).", "r²SCAN+SOC single point with band energies (13 atoms, 54 k-points, with a search for the band edges over many further k-points): 8 s on 16 vCPUs (AMD EPYC).", "Together these used 5.9 vCPU-minutes."]}}